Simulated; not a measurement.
{"formula": "LaBN", "space_group": "Cmcm", "property": "Bader charges", "method": {"name": "r²SCAN, with Bader's analysis of the density", "program": "our DFT code", "known_error": "In our tests on over 100 crystals, our DFT code's and VASP's mean charges of an element differed by 0.01 e in the median, and by about 0.3 e at most, in perchlorates, where our DFT code's match a calculation with all the electrons."}, "notes": ["A Bader charge is not an oxidation state: in a salt it's usually smaller, and in an alloy it also counts how the atoms share the space.", "Our own script averages the atoms' charges, and gives any maximum of the density on a bond between two like atoms of a non-metal or metalloid to those atoms.", "Electrons between the atoms, as in an electride, count as an atom's unless the density has a maximum there."], "structure": {"cell": {"a": 3.91, "b": 12.57, "c": 3.496}, "sites": [["La", "4c", 0, 0.1418, 0.25], ["B", "4c", 0, 0.4617, 0.25], ["N", "4c", 0, 0.3457, 0.25]], "relaxed_in": "r²SCAN", "starting_structure": "a calculated one, made by putting other elements into a structure from the Materials Project or the Crystallography Open Database and relaxing it with the learned potential PET-OMat"}, "values": {"mean_charges_e": {"La": 1.73, "B": 0.33, "N": -2.06}, "mean_basin_volumes_Å3": {"La": 19.2, "B": 9.3, "N": 14.5}}, "ground_state": {"method": "r²SCAN", "program": "our DFT code", "energy_above_hull_meV_per_atom": 65, "magnetic_order": "none"}, "run_times": {"this_property": ["Our DFT code, r²SCAN single point with Bader charges (6 atoms, 1,080 k-points): 15 s on 4 vCPUs (AMD EPYC)."]}}